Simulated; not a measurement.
{"formula": "La2PtZn5", "space_group": "Cmcm", "property": "electric field gradients and quadrupole couplings", "method": {"name": "r²SCAN", "program": "dft", "known_error": "These runs use's own PAW data, which differ from the ground state's."}, "notes": ["The gradients are for atoms at rest. Vzz is the tensor's principal value of largest size. A coupling is the size of eQVzz/h, for the isotope's tabulated quadrupole moment Q (Stone, IAEA, INDC(NDS)-0833, 2021). A site's number counts its element's sites in the structure's order.", "Spin–orbit coupling is left out, which can move the gradients at and beside Pt. In our tests it moved some heavy elements' by next to nothing, and Bi's in Bi₂Se₃ by over half.", "We haven't compared a gradient at Pt with measurement, so the known error doesn't cover it."], "caution": "Some of these results are doubtful; see the notes after them.", "structure": {"cell": {"a": 4.335, "b": 16.518, "c": 9.036}, "sites": [["La", "4a", 0, 0, 0], ["La", "4c", 0, 0.1925, 0.25], ["Pt", "4c", 0, 0.5548, 0.25], ["Zn", "4c", 0, 0.399, 0.25], ["Zn", "8f", 0, 0.1871, 0.612], ["Zn", "8f", 0, 0.346, 0.5153]], "relaxed_in": "r²SCAN", "starting_structure": "a calculated one from the Alexandria database"}, "values": {"sites": {"La1": {"Vzz_1e21_V_per_m2": 5.77, "asymmetry": 0.22, "isotope": "139La", "quadrupole_coupling_size_MHz": 28.7, "highest_NQR_line_MHz": 6.13}, "La2": {"Vzz_1e21_V_per_m2": -11.4, "asymmetry": 0.27, "isotope": "139La", "quadrupole_coupling_size_MHz": 56.9, "highest_NQR_line_MHz": 12.1}, "Pt": {"Vzz_1e21_V_per_m2": 36.1, "asymmetry": 0.26, "Vzz_axis": "along a"}, "Zn1": {"Vzz_1e21_V_per_m2": -4.38, "asymmetry": 0.99, "isotope": "67Zn", "quadrupole_coupling_size_MHz": 12.9, "highest_NQR_line_MHz": 3.42}, "Zn2": {"Vzz_1e21_V_per_m2": 4.35, "asymmetry": 0.64, "isotope": "67Zn", "quadrupole_coupling_size_MHz": 12.8, "highest_NQR_line_MHz": 3.6}, "Zn3": {"Vzz_1e21_V_per_m2": 3.82, "asymmetry": 0.14, "isotope": "67Zn", "quadrupole_coupling_size_MHz": 11.3, "highest_NQR_line_MHz": 3.37}}}, "ground_state": {"method": "r²SCAN", "program": "dft", "energy_above_hull_meV_per_atom": 31, "magnetic_order": "none"}, "notes_on_the_results": {"notes": ["By Löwdin's projections in the DFT code, Pt's d orbitals hold 9.14 electrons, and dxy + dx²−y² − (dxz + dyz)/2 − dz² is +0.02, with z along the axis of Vzz. These counts move charge from anions to cations, so they compare only between sites with like neighbours, and to about 0.03 electron. A positive imbalance makes Vzz more positive, but uneven p orbitals, which aren't counted, often outweigh it.", "The gradient at Pt is what is left of large parts that cancel.", "At La1, La2, Zn1, Zn2 and Zn3, a coarser mesh of k-points may change the gradient by up to a quarter, or by 0.04 × 10²¹ V/m² where it is small.", "Where the asymmetry is near 1, Vzz's sign and axis say little."]}, "run_times": {"this_property": ["r²SCAN single point with electric field gradients (16 atoms, 600 k-points): 2.2 min on 4 vCPUs (Intel Xeon).", "r²SCAN single point with electric field gradients on a coarser k-mesh as a check (16 atoms, 270 k-points): 96 s on 4 vCPUs (Intel Xeon).", "r²SCAN single point (16 atoms, 270 k-points): 26 s on 16 vCPUs (AMD EPYC).", "Together these used 22 vCPU-minutes."]}}